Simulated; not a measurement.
{"formula": "TaFeSi", "space_group": "P-62m", "property": "magnetic ground state among collinear orders", "method": {"name": "r²SCAN", "program": "dft", "known_error": "On metals of V to Ni other than oxides and halides in our tests, it told rightly whether a magnet has a net moment or is an antiferromagnet in 82 of 96, made strong magnets' net moments 14% too large on average, and gave moments to 13 of 22 that have no magnetic order. Its competing phases and elements may have used any of our builds. Put on one zero, their energies agreed within 0.13 meV per atom in nine of ten, but about one magnetic run in fifty ended in another state."}, "notes": ["The moments are spins alone, and a site's is that within a sphere whose radius is about 0.4 of its atom's shortest bond.", "A label such as Si1 counts that element's sites, in the structure's order.", "The values with spin–orbit coupling rest on a further run, with no atom moved and the spins started along c. All the others leave it out.", "r²SCAN puts the magnetic metals Cr, Fe and Co too low in energy beside many of their compounds, so one that has been made can seem unstable, most of all where that element is among its competing phases.", "Plain r²SCAN's moments in the antiferromagnetic metals that we tested were about right where the measured ones are large, but 1 to 2 μB too high where those are about 2 μB or less. Plain r²SCAN also gives moments, small or large, to many metals that have no magnetic order."], "caution": "Some of these results are doubtful; see the notes after them.", "values": {"magnetic_order": "antiferromagnetic", "kind_of_order_is_decided_in_this_method": true, "net_moment_μB_per_formula_unit": 0.0, "site_moments_μB": {"Fe": [2.11, -2.11, 2.01, -2.01], "Si1": [0.04, -0.04]}, "with_spin_orbit": {"sizes_of_spin_moments_μB": {"Fe": 2.08}}, "without_it_on_the_same_k_points": {"sizes_of_spin_moments_μB": {"Fe": 2.08}}, "list_of_orders": [{"order": "the ground state's order (spins opposed in none of the Fe–Fe pairs at 2.80 Å, none at 3.42 Å, 2/3 at 4.21 Å and 2/3 at 6.40 Å)", "energy_meV_per_magnetic_atom": -75}, {"order": "spins opposed in 2/3 of the Fe–Fe pairs at 2.80 Å, none at 3.42 Å, 2/3 at 4.21 Å and none at 6.40 Å", "energy_meV_per_magnetic_atom": -46}, {"order": "spins opposed in 2/3 of the Fe–Fe pairs at 2.80 Å, none at 3.42 Å, 2/3 at 4.21 Å and 2/3 at 6.40 Å", "energy_meV_per_magnetic_atom": -41}, {"order": "spins opposed in none of the Fe–Fe pairs at 2.80 Å, all at 3.42 Å, none at 4.21 Å and none at 6.40 Å", "energy_meV_per_magnetic_atom": -33}, {"order": "parallel spins (1.6 μB on Fe)", "energy_meV_per_magnetic_atom": 0}]}, "structure": {"cell": {"a": 6.369, "c": 3.49}, "sites": [["Ta", "3f", 0.4108, 0, 0], ["Fe", "3g", 0.7483, 0, 0.5], ["Si", "1a", 0, 0, 0], ["Si", "2d", "1/3", "2/3", 0.5]], "relaxed_in": "r²SCAN", "starting_structure": "a calculated one from the Open Quantum Materials Database"}, "ground_state": {"method": "r²SCAN", "program": "dft", "energy_above_hull_meV_per_atom": 8}, "notes_on_the_results": {"notes": ["By their coarse meshes of k-points, the list's energies can be several meV off.", "The crystal lies 8 meV per atom above another structure of this formula, one from the Materials Project in space group Pnma.", "Spins are parallel out to 3.49 Å, and opposed in 2/3 of the Fe–Fe pairs at 4.20 Å and in none at 4.46 Å. The spins form (100) layers 1.4 to 2.7 Å apart, three up and three down.", "This is the lowest state found from 15 collinear starts. The list's distances and energies, per Fe, are from rougher runs with fewer k-points, on the structure relaxed from parallel spins. With the two compared states relaxed and with the full k-points, this state lies 85 meV per Fe below parallel spins. The list leaves out further states, from −19.1 up.", "By our own fit to the orders' energies, the couplings compete. So a non-collinear order, which this search leaves out, is likely to be lower.", "In its magnetic order, a distortion shifts atoms by up to 0.02 Å, which is averaged out in the structure that is given."]}}